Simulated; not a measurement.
{"formula": "K4SrCl6", "space_group": "R-3c", "property": "spin–orbit splittings at the band edges", "method": {"name": "r²SCAN with spin–orbit coupling", "program": "dft", "known_error": "In our tests on 11 semiconductors with no atom heavier than tellurium, r²SCAN's split-off energies were typically 5% under the measured ones (in Carrier and Wei, arXiv:cond-mat/0403409), while its gaps are usually too narrow, and its spin splittings have had only one test against measurement (Sakano et al., arXiv:1205.3005)."}, "notes": ["The bands, and so the gap, were made self-consistent with spin–orbit coupling, with no atom moved.", "The crystal has an inversion, which with time reversal keeps every level twofold, so no band's spins are split.", "Coordinates of k are in the reciprocal axes of the conventional cell.", "The remaining notes are on the crystal's structure and ground state.", "The gap of a halide in r²SCAN+rVV10 is typically 25 to 35% too narrow, by our tests."], "values": {"r²SCAN_gap_without_the_coupling_eV": 5.81, "r²SCAN_gap_with_the_coupling_eV": 5.81, "valence_top_at": "near k = (0, 0.5, 0.25)", "conduction_bottom_at": "Γ", "valence_spin_splitting_meV": 0, "valence_spin_splitting_coefficient_α_eV_Å": 0, "conduction_spin_splitting_meV": 0, "conduction_spin_splitting_coefficient_α_eV_Å": 0}, "structure": {"cell": {"a": 12.314, "c": 15.117}, "sites": [["K", "6a", 0, 0, 0.25], ["K", "18e", 0.3747, 0, 0.25], ["Sr", "6b", 0, 0, 0], ["Cl", "36f", 0.0315, 0.1995, 0.3903]], "relaxed_in": "r²SCAN+rVV10", "starting_structure": "a calculated one from the Alexandria database"}, "ground_state": {"method": "r²SCAN+rVV10", "program": "dft", "energy_above_hull_meV_per_atom": 45, "magnetic_order": "none"}, "notes_on_the_results": {"notes": ["Without the coupling, neither edge is a threefold level that lies clear of the other bands, so no split-off energy is given."]}, "run_times": {"this_property": ["r²SCAN single point, 2 runs (22 atoms): 16 s (3×3×3 k-mesh) and 31 s (54 k-points) on 4 vCPUs (Intel Xeon).", "r²SCAN single point with band energies, 3 runs (22 atoms, 3×3×3 k-mesh): from 8 s (bands at 28 k-points) to 19 s (bands at 19 k-points) on 16 vCPUs, summing to 39 s.", "r²SCAN+SOC single point with band energies (22 atoms, 3×3×3 k-mesh, with a search for the band edges over many further k-points): 30 s on 16 vCPUs (Intel Xeon).", "Together these used 22 vCPU-minutes."]}}